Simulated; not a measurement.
{"formula": "SrPdPtAl2", "space_group": "P4/nmm", "property": "electric field gradients and quadrupole couplings", "method": {"name": "r²SCAN", "program": "our DFT code", "known_error": "These runs use's own PAW data, which differ from the ground state's."}, "notes": ["The gradients are for atoms at rest. Vzz is the tensor's principal value of largest size. A coupling is the size of eQVzz/h, for the isotope's tabulated quadrupole moment Q (Stone, IAEA, INDC(NDS)-0833, 2021). A site's number counts its element's sites in the structure's order.", "Spin–orbit coupling is left out, which can move the gradients at and beside Pt. In our tests it moved some heavy elements' by next to nothing, and Bi's in Bi₂Se₃ by over half.", "At Sr, Pd, Al1 and Al2, a coarser mesh of k-points may change the gradient by up to a quarter, or by 0.04 × 10²¹ V/m² where it is small.", "We haven't compared a gradient at Pt with measurement, so the known error doesn't cover it."], "caution": "Some of these results are doubtful; see the notes after them.", "structure": {"origin_choice": 2, "cell": {"a": 4.438, "c": 10.057}, "sites": [["Sr", "2c", 0.25, 0.25, 0.2449], ["Pd", "2a", 0.75, 0.25, 0], ["Pt", "2c", 0.25, 0.25, 0.6285], ["Al", "2b", 0.75, 0.25, 0.5], ["Al", "2c", 0.25, 0.25, 0.8806]], "relaxed_in": "r²SCAN", "starting_structure": "a calculated one from the Open Quantum Materials Database"}, "values": {"sites": {"Sr": {"Vzz_1e21_V_per_m2": 1.86, "asymmetry": 0.0, "isotope": "87Sr", "quadrupole_coupling_size_MHz": 13.8, "highest_NQR_line_MHz": 2.29}, "Pd": {"Vzz_1e21_V_per_m2": 9.62, "asymmetry": 0.0, "isotope": "105Pd", "quadrupole_coupling_size_MHz": 154, "highest_NQR_line_MHz": 46.1}, "Pt": {"Vzz_1e21_V_per_m2": -5.29, "asymmetry": 0.0, "Vzz_axis": "along c (towards a neighbouring Al)"}, "Al1": {"Vzz_1e21_V_per_m2": 0.41, "asymmetry": 0.0, "isotope": "27Al", "quadrupole_coupling_size_MHz": 1.45, "highest_NQR_line_MHz": 0.434}, "Al2": {"Vzz_1e21_V_per_m2": -1.36, "asymmetry": 0.0, "isotope": "27Al", "quadrupole_coupling_size_MHz": 4.81, "highest_NQR_line_MHz": 1.44}}}, "ground_state": {"method": "r²SCAN", "program": "our DFT code", "energy_above_hull_meV_per_atom": 0, "magnetic_order": "none"}, "notes_on_the_results": {"notes": ["At Pt, a coarser mesh of k-points changes the gradient by 5%.", "By Löwdin's projections in our DFT code, Pt's d orbitals hold 9.08 electrons, and dxy + dx²−y² − (dxz + dyz)/2 − dz² is +0.02, with z along the axis of Vzz. These counts move charge from anions to cations, so they compare only between sites with like neighbours, and to about 0.03 electron. A positive imbalance makes Vzz more positive, but uneven p orbitals, which aren't counted, often outweigh it.", "The gradient at Pd and Pt is what is left of large parts that cancel. In our repeats of gradients over 0.3 × 10²¹ V/m² that passed our other checks, our DFT code's and VASP's sizes differed by over a quarter at 3 of 36 sites of Pd."]}, "run_times": {"this_property": ["Our DFT code, r²SCAN single point with electric field gradients (10 atoms, 2,028 k-points): 1.8 min on 4 vCPUs (Intel Xeon).", "Our DFT code, r²SCAN single point with electric field gradients on a coarser k-mesh as a check (10 atoms, 968 k-points): 1.7 min on 4 vCPUs (Intel Xeon).", "Our DFT code, r²SCAN single point (10 atoms, 432 k-points): 29 s on 4 vCPUs (AMD EPYC).", "Together these used 16 vCPU-minutes."]}}